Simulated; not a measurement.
{"formula": "Y4Co2Sn5", "space_group": "C2/m", "property": "magnetic moments under pressure", "method": {"name": "r²SCAN, from cells of slightly less and more volume with the shape and atoms relaxed, at 0 K", "program": "dft", "known_error": "In our tests of r²SCAN on three strongly magnetic metals, the net moment's fall with pressure was within 12% of the measured one in two of them, but three times too small in YFe₂, and in 29 crystals whose d ln m/d ln V was 1 or more, another meta-GGA found no magnetic order in half, and typically differed by a factor of two in the rest."}, "notes": ["The values leave out spin–orbit coupling.", "The remaining notes are on the crystal's structure and ground state.", "r²SCAN puts the magnetic metals Cr, Fe and Co too low in energy beside many of their compounds, so one that has been made can seem unstable, most of all where that element is among its competing phases.", "r²SCAN can give a metal moments that are too large, or that the real one lacks, and can choose the wrong order."], "caution": "The crystal's structure or ground state is in some doubt; see the notes after the results.", "values": {"log_moment_slope_with_log_volume": 1.68, "hydrostatic_bulk_modulus_GPa": 72.1}, "structure": {"cell": {"a": 14.008, "b": 4.399, "c": 10.706, "beta": 128.21}, "sites": [["Y", "4i", 0.0668, 0, 0.7171], ["Y", "4i", 0.3278, 0, 0.7122], ["Co", "4i", 0.2308, 0, 0.1472], ["Sn", "2a", 0, 0, 0], ["Sn", "4i", 0.3507, 0, 0.0266], ["Sn", "4i", 0.3752, 0, 0.4556]], "relaxed_in": "r²SCAN", "starting_structure": "a guess, made by putting other elements into another crystal's structure, and relaxing or resizing it with learned potentials"}, "ground_state": {"method": "r²SCAN", "program": "dft", "energy_above_hull_meV_per_atom": 32, "magnetic_order": "antiferromagnetic"}, "notes_on_the_results": {"notes": ["With 2% less and more volume (steps of 0.02 in ln V), and the shape and atoms relaxed, in the same magnetic order, the pressure changes by +1.51 and −1.38 GPa, which is a bulk modulus of 72.1 GPa. Each 1% of volume changes a by 0.44%, b by 0.28% and c by 0.35%, and the angles too.", "The integral of the spin density's size, which is 0.35 μB per atom, changes by −3.65% when squeezed and by +3.09% when stretched, so d ln m/d ln V is 1.68.", "The remaining notes are on the crystal's structure and ground state.", "In its magnetic order, a distortion strains the crystal by up to 0.3% and shifts atoms by up to 0.02 Å, which is averaged out in the structure that is given."]}, "run_times": {"this_property": ["r²SCAN relaxation in a fixed cell, 9 runs (22 atoms, 200 k-points, spin-polarised): from 1.8 min (3 steps) to 5.5 min (4 steps) on 16 vCPUs, summing to 28 min."]}}